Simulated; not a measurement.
{"formula": "CaLaRhGe2", "space_group": "C2/m", "property": "relaxed structure and formation energy", "method": {"name": "r²SCAN", "program": "dft", "known_error": "On alloys and other crystals with few anions or none in our tests, it missed measured formation enthalpies by 0.05 eV per atom and volumes by 1.5% on average. Its competing phases and elements may have used any of our builds. Put on one zero, their energies agreed within 0.13 meV per atom in nine of ten, but about one magnetic run in fifty ended in another state."}, "notes": ["A learned potential took the relaxation's first steps, and DFT finished it. No distortion of lower symmetry was looked for, except any that an order of spins or orbitals brings, so the crystal may be unstable against one.", "The hull is built from a list of measured and predicted phases of these elements, in the same method. Most of those were relaxed by a learned potential and then loosely by DFT, which in a few left the potential's cell as it was.", "In our tests the cohesive energies of 22 transition metals missed by 0.4 eV per atom on average, and a compound carries its elements' errors in proportion.", "The states at the Fermi level are averaged over about 0.1 eV.", "A label such as Ge1 counts that element's sites, in the structure's order.", "The formation energy is relative to fcc Ca, double hcp La, fcc Rh and diamond Ge.", "Our list of phases has no other structure of this formula, so none was compared."], "structure": {"cell": {"a": 10.767, "b": 4.368, "c": 11.001, "beta": 115.97}, "sites": [["Ca", "4i", 0.0948, 0, 0.3989], ["La", "4i", 0.2975, 0, 0.8414], ["Rh", "4i", 0.4339, 0, 0.1809], ["Ge", "4i", 0.0463, 0, 0.9152], ["Ge", "4i", 0.3883, 0, 0.387]], "relaxed_in": "r²SCAN", "before_relaxation": {"source": "a calculated one from the Open Quantum Materials Database", "space_group": "C2/m", "cell": {"a": 10.949, "b": 4.352, "c": 11.082, "beta": 116.98}, "sites": [["Ca", "4i", 0.0971, 0, 0.4003], ["La", "4i", 0.2926, 0, 0.8465], ["Rh", "4i", 0.4333, 0, 0.1823], ["Ge", "4i", 0.0399, 0, 0.9115], ["Ge", "4i", 0.3859, 0, 0.3858]]}}, "values": {"formation_energy_eV_per_atom": -0.868, "energy_above_hull_meV_per_atom": 55, "cohesive_energy_eV_per_atom": 4.71, "band_gap_eV": 0.0, "states_at_fermi_level_per_eV_per_atom": 0.54, "unenhanced_sommerfeld_coefficient_mJ_per_K2_per_mol_of_atoms": 1.27, "density_g_per_cm3": 6.1, "volume_Å3_per_atom": 23.26, "magnetic_order": "none", "dimensions_of_bonding": 3, "is_polar": false, "nearest_neighbours_Å": {"Ge–Ge": 2.47, "Rh–Ge": 2.48, "La–Rh": 3.01, "Ca–Ge": 3.08}, "neighbours": {"Ca": "6 Ge at 3.08 to 3.22 Å, 2 Rh at 3.14 Å and 3 Ca (1 at 3.62 and 2 at 3.79 Å)", "La": "4 Rh (1 at 3.01, 2 at 3.24 and 1 at 3.36 Å) and 7 Ge (1 at 3.15, 4 at 3.27 and 2 at 3.29 Å)", "Rh": "3 Ge (2 at 2.48 and 1 at 2.52 Å), 4 La (1 at 3.01, 2 at 3.24 and 1 at 3.36 Å) and 2 Ca at 3.14 Å", "Ge1": "1 Ge at 2.47 Å, 2 Rh at 2.48 Å, 1 Ca at 3.11 Å and 5 La (1 at 3.15, 2 at 3.27 and 2 at 3.29 Å)", "Ge2": "1 Rh at 2.52 Å, 1 Ge at 2.59 Å (Rh–Ge–Ge 113°), 5 Ca (2 at 3.08, 2 at 3.16 and 1 at 3.22 Å) and 2 La at 3.27 Å"}, "shortest_distances_of_other_pairs_Å": {"Ca–La": 3.88}, "lowest_mixture_of_other_formulas": [{"formula": "Ca3La2Ge4", "space_group": "P2_1/c", "share_of_atoms": 0.45, "formation_energy_eV_per_atom": -0.897, "structure_is_from": "Alexandria"}, {"formula": "La3Rh4Ge4", "space_group": "Immm", "share_of_atoms": 0.367, "formation_energy_eV_per_atom": -0.993, "structure_is_from": "the Materials Project"}, {"formula": "CaRh2Ge2", "space_group": "I4/mmm", "share_of_atoms": 0.125, "formation_energy_eV_per_atom": -0.867, "structure_is_from": "the Materials Project"}, {"formula": "Ca3Rh2Ge2", "space_group": "Pbcm", "share_of_atoms": 0.058, "formation_energy_eV_per_atom": -0.805, "structure_is_from": "Alexandria"}], "energy_above_that_mixture_meV_per_atom": 55}, "notes_on_the_results": {"notes": ["No lower state came from starting with parallel or opposed spins."]}, "run_times": {"relaxation_and_ground_state": ["The learned potential PET-MAD, first guess at the structure, which DFT may not use (10 atoms): 10 s on 4 vCPUs (AMD EPYC).", "r²SCAN single point, 3 runs (10 atoms): from 13 s (128 k-points, light settings) to 22 s (48 k-points, spin-polarised) on 4 vCPUs (AMD EPYC), summing to 54 s.", "r²SCAN single point, 9 runs: from 10 s (10 atoms, 128 k-points, spin-polarised, light settings) to 25 s (20 atoms, 96 k-points, spin-polarised, light settings) on 16 vCPUs (AMD EPYC), summing to 2.4 min.", "r²SCAN relaxation (10 atoms, 200 k-points, 9 steps): 24 s on 16 vCPUs (AMD EPYC).", "r²SCAN single point with band energies (10 atoms, 240 k-points, bands at 278 k-points): 26 s on 16 vCPUs (AMD EPYC).", "Together these used 55 vCPU-minutes."]}}